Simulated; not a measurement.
{"series": "elimination from an adsorbed fragment, as the crystal changes (reaction: Si₂H₅* + H* → SiH₂* + SiH₄(g); face: (001)-2×1; cover of the other sites: H; site: the two atoms of one dimer)", "what_changes": "the crystal", "about": "These values are gathered from the members' own records, and the series may have further members that aren't given here. A pair of members is compared in the methods that have both. The methods disagree on it if two put it in opposite orders, each by more than any stated margin, and it's otherwise too close to tell if one is within that margin. Signs are counted likewise. A percentage is null where the mean size is within the margin. Agreement between methods doesn't show that they're right.", "quantities": [{"quantity": "the barrier from the lowest earlier minimum on the surface to the saddle, in eV", "methods_and_checks": ["Plane-wave PAW DFT on slabs in the DFT code, with no zero-point terms. A learned potential proposed the structures, r²SCAN+rVV10 converged them, and any other method is a single point on those. This sort of step hasn't been checked against measurements. Where 17 of our saddles' energies from the gas were set against experiments, mostly for small molecules on silicon and metals, r²SCAN+rVV10 was off by 0.38 eV on average (70% of their mean size), and too low in 16. On the same structures the error was 0.30 eV (55%) in rev-vdW-DF2, 0.28 eV (51%) in RPBE. RPBE has no dispersion term, so can put a state that dispersion binds, as it does a large adsorbed molecule, far too high. The methods' agreement is therefore also counted without it. A value “on a cluster” is a hybrid's on the slab, corrected to the named method on a cluster that is cut from it, and so isn't independent of that hybrid's."], "members": [{"member": "Ge, at the two atoms of one dimer (Ge–Si₂H₅ and Ge–H)", "note": "Its own record lists a doubt.", "r²SCAN+rVV10": 2.25, "HSE06-D3(BJ)": 2.29, "rev-vdW-DF2": 2.06, "RPBE": 2.17}, {"member": "Si, at the two atoms of one dimer (Si–Si₂H₅ and Si–H)", "r²SCAN+rVV10": 2.59, "HSE06-D3(BJ)": 2.58, "rev-vdW-DF2": 2.52, "RPBE": 2.55}], "agreement": {"margin": 0.03, "all methods but RPBE": {"on_each_member's_sign": {"agree": 2, "disagree": 0}, "on_each_pair's_order": {"agree": 1, "disagree": 0}}, "all methods": {"on_each_member's_sign": {"agree": 2, "disagree": 0}, "on_each_pair's_order": {"agree": 1, "disagree": 0}}, "HSE06-D3(BJ) against r²SCAN+rVV10": {"on_each_member's_sign": {"agree": 2, "disagree": 0}, "on_each_pair's_order": {"agree": 1, "disagree": 0}, "mean_difference": 0.015, "mean_absolute_difference_as_percent_of_the_mean_size": 1.0, "mean_absolute_difference_in_changes_between_members_as_percent_of_their_mean_size": 14.7}, "rev-vdW-DF2 against r²SCAN+rVV10": {"on_each_member's_sign": {"agree": 2, "disagree": 0}, "on_each_pair's_order": {"agree": 1, "disagree": 0}, "mean_difference": -0.13, "mean_absolute_difference_as_percent_of_the_mean_size": 5.4, "mean_absolute_difference_in_changes_between_members_as_percent_of_their_mean_size": 35.3}, "RPBE against r²SCAN+rVV10": {"on_each_member's_sign": {"agree": 2, "disagree": 0}, "on_each_pair's_order": {"agree": 1, "disagree": 0}, "mean_difference": -0.06, "mean_absolute_difference_as_percent_of_the_mean_size": 2.5, "mean_absolute_difference_in_changes_between_members_as_percent_of_their_mean_size": 11.8}}}, {"quantity": "the largest rise on the whole way from the reactants to the products, any desorption included, in eV", "methods_and_checks": ["Plane-wave PAW DFT on slabs in the DFT code, with no zero-point terms. A learned potential proposed the structures, r²SCAN+rVV10 converged them, and any other method is a single point on those. This sort of step hasn't been checked against measurements. Where 17 of our saddles' energies from the gas were set against experiments, mostly for small molecules on silicon and metals, r²SCAN+rVV10 was off by 0.38 eV on average (70% of their mean size), and too low in 16. On the same structures the error was 0.30 eV (55%) in rev-vdW-DF2, 0.28 eV (51%) in RPBE. RPBE has no dispersion term, so can put a state that dispersion binds, as it does a large adsorbed molecule, far too high. The methods' agreement is therefore also counted without it. A value “on a cluster” is a hybrid's on the slab, corrected to the named method on a cluster that is cut from it, and so isn't independent of that hybrid's."], "members": [{"member": "Ge, at the two atoms of one dimer (Ge–Si₂H₅ and Ge–H)", "note": "Its own record lists a doubt.", "r²SCAN+rVV10": 2.25, "HSE06-D3(BJ)": 2.29, "rev-vdW-DF2": 2.06, "RPBE": 2.17}, {"member": "Si, at the two atoms of one dimer (Si–Si₂H₅ and Si–H)", "r²SCAN+rVV10": 2.59, "HSE06-D3(BJ)": 2.58, "rev-vdW-DF2": 2.52, "RPBE": 2.55}], "agreement": {"margin": 0.03, "all methods but RPBE": {"on_each_member's_sign": {"agree": 2, "disagree": 0}, "on_each_pair's_order": {"agree": 1, "disagree": 0}}, "all methods": {"on_each_member's_sign": {"agree": 2, "disagree": 0}, "on_each_pair's_order": {"agree": 1, "disagree": 0}}, "HSE06-D3(BJ) against r²SCAN+rVV10": {"on_each_member's_sign": {"agree": 2, "disagree": 0}, "on_each_pair's_order": {"agree": 1, "disagree": 0}, "mean_difference": 0.015, "mean_absolute_difference_as_percent_of_the_mean_size": 1.0, "mean_absolute_difference_in_changes_between_members_as_percent_of_their_mean_size": 14.7}, "rev-vdW-DF2 against r²SCAN+rVV10": {"on_each_member's_sign": {"agree": 2, "disagree": 0}, "on_each_pair's_order": {"agree": 1, "disagree": 0}, "mean_difference": -0.13, "mean_absolute_difference_as_percent_of_the_mean_size": 5.4, "mean_absolute_difference_in_changes_between_members_as_percent_of_their_mean_size": 35.3}, "RPBE against r²SCAN+rVV10": {"on_each_member's_sign": {"agree": 2, "disagree": 0}, "on_each_pair's_order": {"agree": 1, "disagree": 0}, "mean_difference": -0.06, "mean_absolute_difference_as_percent_of_the_mean_size": 2.5, "mean_absolute_difference_in_changes_between_members_as_percent_of_their_mean_size": 11.8}}}, {"quantity": "the reaction energy, in eV", "methods_and_checks": ["Plane-wave PAW DFT on slabs in the DFT code, with no zero-point terms. A learned potential proposed the structures, r²SCAN+rVV10 converged them, and any other method is a single point on those. This sort of step hasn't been checked against measurements. Where 17 of our saddles' energies from the gas were set against experiments, mostly for small molecules on silicon and metals, r²SCAN+rVV10 was off by 0.38 eV on average (70% of their mean size), and too low in 16. On the same structures the error was 0.30 eV (55%) in rev-vdW-DF2, 0.28 eV (51%) in RPBE. RPBE has no dispersion term, so can put a state that dispersion binds, as it does a large adsorbed molecule, far too high. The methods' agreement is therefore also counted without it. A value “on a cluster” is a hybrid's on the slab, corrected to the named method on a cluster that is cut from it, and so isn't independent of that hybrid's."], "members": [{"member": "Ge, at the two atoms of one dimer (Ge–Si₂H₅ and Ge–H)", "note": "Its own record lists a doubt.", "r²SCAN+rVV10": 1.19, "CCSD(T) on a cluster": 1.22, "HSE06-D3(BJ)": 1.33, "rev-vdW-DF2": 1.1, "RPBE": 0.92, "ωB97M-V on a cluster": 1.29}, {"member": "Si, at the two atoms of one dimer (Si–Si₂H₅ and Si–H)", "r²SCAN+rVV10": 1.35, "CCSD(T) on a cluster": 1.44, "HSE06-D3(BJ)": 1.49, "rev-vdW-DF2": 1.31, "RPBE": 1.07, "ωB97M-V on a cluster": 1.45}], "agreement": {"margin": 0.03, "all methods but CCSD(T) on a cluster and RPBE and ωB97M-V on a cluster": {"on_each_member's_sign": {"agree": 2, "disagree": 0}, "on_each_pair's_order": {"agree": 1, "disagree": 0}}, "all methods": {"on_each_member's_sign": {"agree": 2, "disagree": 0}, "on_each_pair's_order": {"agree": 1, "disagree": 0}}, "HSE06-D3(BJ) against r²SCAN+rVV10": {"on_each_member's_sign": {"agree": 2, "disagree": 0}, "on_each_pair's_order": {"agree": 1, "disagree": 0}, "mean_difference": 0.14, "mean_absolute_difference_as_percent_of_the_mean_size": 11.0, "mean_absolute_difference_in_changes_between_members_as_percent_of_their_mean_size": 0.0}, "rev-vdW-DF2 against r²SCAN+rVV10": {"on_each_member's_sign": {"agree": 2, "disagree": 0}, "on_each_pair's_order": {"agree": 1, "disagree": 0}, "mean_difference": -0.065, "mean_absolute_difference_as_percent_of_the_mean_size": 5.1, "mean_absolute_difference_in_changes_between_members_as_percent_of_their_mean_size": 31.2}, "CCSD(T) on a cluster against r²SCAN+rVV10": {"on_each_member's_sign": {"agree": 2, "disagree": 0}, "on_each_pair's_order": {"agree": 1, "disagree": 0}, "mean_difference": 0.06, "mean_absolute_difference_as_percent_of_the_mean_size": 4.7, "mean_absolute_difference_in_changes_between_members_as_percent_of_their_mean_size": 37.5}, "RPBE against r²SCAN+rVV10": {"on_each_member's_sign": {"agree": 2, "disagree": 0}, "on_each_pair's_order": {"agree": 1, "disagree": 0}, "mean_difference": -0.275, "mean_absolute_difference_as_percent_of_the_mean_size": 21.7, "mean_absolute_difference_in_changes_between_members_as_percent_of_their_mean_size": 6.3}, "ωB97M-V on a cluster against r²SCAN+rVV10": {"on_each_member's_sign": {"agree": 2, "disagree": 0}, "on_each_pair's_order": {"agree": 1, "disagree": 0}, "mean_difference": 0.1, "mean_absolute_difference_as_percent_of_the_mean_size": 7.9, "mean_absolute_difference_in_changes_between_members_as_percent_of_their_mean_size": 0.0}}}]}